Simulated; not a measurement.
{"formula": "KLiSe", "space_group": "P4/nmm", "property": "elastic stiffness", "method": {"name": "r²SCAN, from the stresses under strains of about 1% with the atoms relaxed, at 0 K", "program": "dft", "known_error": "In our tests of r²SCAN on semiconductors and insulators without moments, the bulk modulus was typically 6% from the measured one (167 crystals), and the shear modulus 4%, mostly too high (57)."}, "notes": ["The constants are the independent ones, in Voigt's notation, with x along a and y in the plane of a and b.", "The first three moduli are a polycrystal's, as Hill's means of Reuss's and Voigt's bounds, and they give the sound speeds and the Debye temperature. The hydrostatic bulk modulus is a single crystal's, in the limit of zero pressure. The minimum conductivity is Cahill's estimate of what vibrations alone would carry in the same solid fully disordered, at high temperature, and isn't the crystal's.", "An elastically stable crystal can still have unstable vibrations.", "The remaining notes are on the crystal's structure and ground state.", "The gap in r²SCAN is typically 20 to 30% too narrow, by our tests."], "caution": "The crystal's structure or ground state is in some doubt; see the notes after the results.", "structure": {"origin_choice": 2, "cell": {"a": 4.498, "c": 7.227}, "sites": [["K", "2c", 0.25, 0.25, 0.3387], ["Li", "2a", 0.75, 0.25, 0], ["Se", "2c", 0.25, 0.25, 0.8076]], "relaxed_in": "r²SCAN", "starting_structure": "a measured one from the Crystallography Open Database"}, "values": {"bulk_modulus_GPa": 26.5, "shear_modulus_GPa": 16.5, "young_modulus_GPa": 40.9, "poisson_ratio": 0.24, "elastically_stable": true, "elastic_constants_GPa": {"C11": 53.4, "C12": 10.6, "C13": 17.4, "C33": 40.8, "C44": 13.5, "C66": 24.1}, "density_g_per_cm3": 2.84, "hydrostatic_bulk_modulus_GPa": 26.5, "bulk_modulus_bounds_GPa": [26.5, 26.5], "shear_modulus_bounds_GPa": [15.9, 17.0], "universal_anisotropy_index": 0.37, "bulk_over_shear_modulus": 1.61, "young_moduli_along_x_y_z_GPa": [45.8, 45.8, 31.3], "linear_compressibilities_along_x_y_z_per_TPa": [11.7, 11.7, 14.6], "longitudinal_sound_speed_km_per_s": 4.13, "transverse_sound_speed_km_per_s": 2.41, "mean_sound_speed_km_per_s": 2.67, "debye_temperature_K": 274, "minimum_lattice_thermal_conductivity_W_per_m_K": 0.59}, "ground_state": {"method": "r²SCAN", "program": "dft", "energy_above_hull_meV_per_atom": 0, "magnetic_order": "none"}, "notes_on_the_results": {"notes": ["The remaining notes are on the crystal's structure and ground state.", "Learned potentials relaxed some other structures of this formula and put them higher, and DFT didn't calculate them, so one may still be lower."]}, "run_times": {"this_property": ["r²SCAN relaxation in a fixed cell for the elastic constants, 5 runs (6 atoms, 128 k-points): from 5 s (1 step) to 14 s (3 steps) on 4 vCPUs (Intel Xeon), summing to 49 s."]}}